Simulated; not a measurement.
{"formula": "ZnSeO3", "space_group": "Pbca", "property": "relaxed structure and ground state", "method": {"name": "r²SCAN+D4", "program": "dft", "in_general": "The crystal is relaxed with density functional theory in a plane-wave PAW code, using r²SCAN+D4, with spin. That is r²SCAN, a meta-GGA functional, with the D4 correction for dispersion forces. DFT starts from a learned potential's guess (PET-MAD or PET-OMat) where that lies near the starting structure, and from the starting structure too where the guess goes far. A few collinear magnetic orders are tried wherever a moment survives, and the relaxation keeps the starting symmetry unless such an order lowers it. All this is at 0 K, for perfectly ordered crystals, without zero-point energy, spin–orbit coupling or a Hubbard U. D4 adds an attraction between pairs of atoms, whose strength goes by their elements, their numbers of neighbours and their estimated charges, and a term for triples. For many elements the pairs' strength can change abruptly with the number of neighbours, which put steps of up to 40 meV per atom in the energies of their measured crystals as we scaled the cells. Such steps turned up with Be, Na, Mg, K, Ca, Cr, Mn, Fe, Co, Ni, Rb, Sr, Tc, Ru, Pd, In, Sn, Cs, Ba, Eu, Re, Os, Tl and Pb, though seldom with some of them. Smaller ones, of up to about 7 meV per atom, also turned up with some of the other elements, most often Mo and W."}, "values": {"volume_Å3_per_atom": 13.23, "density_g_per_cm3": 4.83, "formation_energy_eV_per_atom": -1.228, "band_gap_eV": 4.7, "least_direct_gap_eV": 4.71, "magnetic_order": "none"}, "structure": {"cell": {"a": 6.187, "b": 11.987, "c": 7.135}, "sites": [["Zn", "8c", 0.1356, 0.0955, 0.1073], ["Se", "8c", 0.1103, 0.1431, 0.5473], ["O", "8c", 0.0189, 0.5924, 0.1514], ["O", "8c", 0.1568, 0.5662, 0.5335], ["O", "8c", 0.2005, 0.2333, 0.9645]], "relaxed_in": "r²SCAN+D4", "starting_structure": "a measured one from the Crystallography Open Database", "before_relaxation": {"space_group": "Pbca", "cell": {"a": 6.225, "b": 11.976, "c": 7.188}, "sites": [["Zn", "8c", 0.1352, 0.0957, 0.1074], ["Se", "8c", 0.1118, 0.1425, 0.5445], ["O", "8c", 0.0154, 0.5932, 0.1518], ["O", "8c", 0.1602, 0.5655, 0.5311], ["O", "8c", 0.202, 0.234, 0.9657]]}}, "measured": ["Measured at an unlisted temperature: a = 6.225 Å, b = 11.976 Å and c = 7.188 Å (Bensch and Günter, Zeitschrift für Kristallographie 174, 291, 1986; COD 9017370). The relaxed volume is 1.2% smaller. In the measured cell, the relaxed fractional coordinates put every atom within 0.03 Å of its measured place."], "notes_on_the_results": {"notes": ["Relaxed ZnSeO₃: space group Pbca, 40 atoms in the primitive cell, 13.23 Å³ per atom, 4.83 g/cm³", "Neighbours: Zn has 5 O at 1.97 to 2.16 Å. Se has 3 O (1 at 1.69, 1 at 1.71 and 1 at 1.74 Å) [SeO₃ trigonal pyramid]. O1 has 1 Se at 1.74 Å and 2 Zn at 1.97 and 2.16 Å. O2 has 1 Se at 1.71 Å and 2 Zn at 2.01 and 2.10 Å. O3 has 1 Se at 1.69 Å and 1 Zn at 1.98 Å (Se–O–Zn 119°). The shortest Zn–Zn distance is 3.22 Å.", "Formation energy: −1.228 eV per atom, from hcp Zn (space group P6_3/mmc), trigonal Se (space group P3_121) and O₂ molecules.", "Magnetism: no moments survive from a start with parallel spins.", "Band gap (r²SCAN+D4): 4.70 eV, indirect, from a point near k = (0.19, 0, 0.33) to a point near k = (0, 0, 0.24). At their nearest, the two edges' k-points lie 0.21 Å⁻¹ apart. The least direct gap is 4.71 eV, at a point near k = (0.25, 0, 0.33). Here k is in the reciprocal axes of the conventional cell."]}, "run_times": {"this_calculation": ["The learned potential PET-MAD, first guess at the structure, which DFT may not use (40 atoms): 11 s on 4 vCPUs (Intel Xeon).", "r²SCAN+D4 single point, 2 runs (40 atoms): 26 s (18 k-points, spin-polarised) and 27 s (72 k-points) on 16 vCPUs.", "r²SCAN+D4 relaxation (40 atoms, 18 k-points, 7 steps): 16 s on 16 vCPUs (AMD EPYC).", "r²SCAN+D4 single point with band energies, 3 runs (40 atoms, 18 k-points): from 11 s (bands at 26 k-points) to 20 s (bands at 59 k-points) on 16 vCPUs (AMD EPYC), summing to 44 s.", "Together these used 31 vCPU-minutes."]}}